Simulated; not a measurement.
{"formula": "ScVAu4", "space_group": "P4/mmm", "property": "electric field gradients and quadrupole couplings", "method": {"name": "r²SCAN", "program": "dft", "known_error": "These runs use the DFT code's usual PAW data, as the ground state did."}, "notes": ["The gradients are for atoms at rest. Vzz is the tensor's principal value of largest size. A coupling is the size of eQVzz/h, for the isotope's tabulated quadrupole moment Q (Stone, IAEA, INDC(NDS)-0833, 2021). A site's number counts its element's sites in the structure's order.", "Spin–orbit coupling is left out, which can move the gradients at and beside Au. In our tests it moved some heavy elements' by next to nothing, and Bi's in Bi₂Se₃ by over half.", "The gradients are those of the magnetic state, whose order, uneven filling of the orbitals or slight distortion can give a site a gradient or an asymmetry that the structure's symmetry forbids. Where it makes a site's atoms differ, the largest is given. An NQR line leaves out the hyperfine field of that order, which would split it.", "The remaining notes are on the crystal's structure and ground state.", "r²SCAN can give a metal moments that are too large, or that the real one lacks, and can choose the wrong order."], "caution": "Some of these results are doubtful; see the notes after them.", "values": {"sites": {"Sc": {"Vzz_1e21_V_per_m2": -0.18, "asymmetry": 0.54, "isotope": "45Sc", "quadrupole_coupling_size_MHz": 0.952, "highest_NQR_line_MHz": 0.198}, "V": {"Vzz_1e21_V_per_m2": 1.3, "asymmetry": 0.32, "isotope": "51V", "quadrupole_coupling_size_MHz": 1.63, "highest_NQR_line_MHz": 0.346}, "Au1": {"Vzz_1e21_V_per_m2": -11.6, "asymmetry": 0.27, "Vzz_axis": "along c (along its bonds to Au and Sc)", "isotope": "197Au", "quadrupole_coupling_size_MHz": 153, "highest_NQR_line_MHz": 77.4}, "Au2": {"Vzz_1e21_V_per_m2": -19.2, "asymmetry": 0.09, "Vzz_axis": "along c (along its bonds to Au and V)", "isotope": "197Au", "quadrupole_coupling_size_MHz": 254, "highest_NQR_line_MHz": 127}}}, "structure": {"cell": {"a": 3.486, "c": 8.632}, "sites": [["Sc", "1a", 0, 0, 0], ["V", "1d", 0.5, 0.5, 0.5], ["Au", "2g", 0, 0, 0.3404], ["Au", "2h", 0.5, 0.5, 0.1685]], "relaxed_in": "r²SCAN", "starting_structure": "a calculated one from the Open Quantum Materials Database"}, "ground_state": {"method": "r²SCAN", "program": "dft", "energy_above_hull_meV_per_atom": 2, "magnetic_order": "antiferromagnetic"}, "notes_on_the_results": {"notes": ["By Löwdin's projections in the DFT code, Au1's d orbitals hold 9.67 electrons, and dxy + dx²−y² − (dxz + dyz)/2 − dz² is +0.04, with z along the axis of Vzz; Au2's d orbitals hold 9.63 electrons, and dxy + dx²−y² − (dxz + dyz)/2 − dz² is +0.02, with z along the axis of Vzz. These counts move charge from anions to cations, so they compare only between sites with like neighbours, and to about 0.03 electron. A positive imbalance makes Vzz more positive, but uneven p orbitals, which aren't counted, often outweigh it.", "The gradient at Au1 and Au2 is less sure than the known error says. Those of linear gold(I) were 11 to 38% too small, and those of square-planar gold(III) up to 1.9 mm/s off, most of all where the measured one is near zero.", "At Sc and V, a coarser mesh of k-points may change the gradient by up to a quarter, or by 0.04 × 10²¹ V/m² where it is small.", "The remaining notes are on the crystal's structure and ground state.", "In its magnetic order, a distortion strains the crystal by up to 1.7%, which is averaged out in the structure that is given."]}, "run_times": {"this_property": ["r²SCAN single point with electric field gradients (12 atoms, 900 k-points, spin-polarised): 92 s on 16 vCPUs (Intel Xeon).", "r²SCAN single point with electric field gradients on a coarser k-mesh as a check (12 atoms, 400 k-points, spin-polarised): 90 s on 4 vCPUs (Intel Xeon).", "r²SCAN single point (12 atoms, 400 k-points, spin-polarised): 27 s on 16 vCPUs (AMD EPYC).", "Together these used 38 vCPU-minutes."]}}